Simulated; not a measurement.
{"material": "amorphous Ge₄₈Te₃₄Se₁₈", "nominal_atomic_percent": {"Ge": 48.0, "Se": 18.0, "Te": 34.0}, "how_its_cells_were_made": "A learned potential (a NEP) cooled 6 melts of about 100 atoms (starting temperature 1200 K) at 0.7 to 2.1 K/ps, under 0.3 GPa, and another, PET-MAD, annealed them. VASP, in r²SCAN+rVV10 without spin, then relaxed each glass's atoms and volume at 0 K. The melts were cooled under a load, which was chosen to bring six trial glasses near their measured densities. So fast a quench leaves more disorder than a real glass has, and the composition may really crystallise or unmix.", "cell": "Number 4 of 6. One cell's values scatter about the glass's.", "atoms_in_the_cell": {"Ge": 48, "Se": 18, "Te": 34}, "structure": {"method": "A learned potential's quench, last relaxed in r²SCAN+rVV10 by our DFT code.", "cubic_cell_side_angstrom": 14.22, "positions_angstrom": {"Ge": [[10.81, 11.91, 4.47], [1.62, 13.1, 8.23], [6.52, 14.08, 12.99], [7.9, 12.59, 9.73], [7.11, 0.2, 4.81], [5.77, 2.44, 9.93], [0.06, 7.14, 6.65], [13.33, 8.94, 14.11], [1.98, 10.15, 10.52], [0.67, 5.17, 13.65], [9.45, 6.47, 5.62], [5.87, 7.62, 0.82], [7.42, 10.46, 6.97], [11.51, 9.11, 6.09], [5.6, 1.91, 1.24], [12.45, 11.69, 11.54], [1.91, 2.35, 7.63], [8.47, 6.14, 13.59], [8.93, 4.13, 10.73], [1.29, 13.92, 12.39], [2.95, 8.18, 4.49], [12.77, 3.68, 2.38], [13.61, 13.59, 5.6], [5.62, 9.93, 10.22], [6.42, 12.0, 0.29], [4.51, 14.06, 4.9], [10.16, 10.81, 0.4], [6.92, 2.89, 7.74], [14.05, 1.13, 8.9], [3.04, 4.31, 6.34], [3.78, 10.87, 2.13], [13.05, 13.11, 1.35], [10.63, 2.2, 8.15], [2.65, 5.47, 9.55], [2.44, 8.33, 12.26], [3.09, 13.83, 0.46], [9.56, 0.82, 1.53], [2.32, 0.47, 3.68], [11.19, 5.19, 4.18], [9.47, 9.29, 9.97], [3.42, 7.65, 0.3], [2.48, 11.06, 6.9], [7.34, 0.56, 10.73], [12.7, 5.13, 7.41], [8.68, 9.51, 2.47], [9.14, 4.91, 2.46], [6.69, 3.79, 5.43], [14.08, 1.81, 0.98]], "Se": [[12.65, 7.31, 4.68], [11.61, 3.52, 5.94], [2.16, 8.73, 2.09], [11.36, 9.49, 12.77], [0.04, 2.97, 13.04], [6.19, 9.15, 2.61], [13.5, 0.18, 11.09], [7.16, 8.19, 13.15], [7.74, 1.6, 14.16], [8.76, 4.36, 8.33], [5.92, 11.93, 8.57], [5.26, 13.64, 2.02], [4.16, 11.23, 13.79], [2.35, 1.91, 1.72], [9.2, 8.83, 5.1], [4.53, 1.24, 13.21], [7.07, 6.13, 5.41], [12.27, 0.05, 7.67]], "Te": [[3.3, 9.09, 8.48], [10.02, 7.26, 1.37], [13.69, 6.03, 1.52], [10.74, 7.13, 7.93], [4.28, 6.96, 11.07], [4.4, 3.3, 4.35], [8.21, 0.6, 7.2], [10.64, 3.32, 0.73], [3.79, 0.48, 7.46], [11.68, 0.13, 3.84], [10.73, 13.42, 13.85], [0.56, 1.79, 5.09], [0.13, 7.11, 11.84], [3.16, 5.06, 0.05], [7.22, 8.28, 8.75], [9.77, 1.62, 11.01], [6.53, 4.27, 11.63], [0.24, 11.58, 13.42], [1.38, 12.45, 2.83], [4.71, 5.55, 7.81], [8.21, 12.22, 3.72], [1.46, 5.74, 4.8], [3.15, 2.82, 10.34], [10.35, 6.1, 11.57], [8.15, 2.41, 3.73], [12.14, 10.52, 2.28], [2.98, 12.62, 10.56], [8.03, 10.97, 11.75], [6.38, 5.2, 1.66], [0.84, 9.73, 5.32], [9.79, 11.55, 8.18], [4.52, 11.39, 5.28], [13.82, 10.41, 9.52], [12.74, 3.6, 9.62]]}}, "density": {"method": "The volume that VASP's r²SCAN+rVV10 gave after the learned potential's quench.", "known_error": "It was about 4% under the measured density in 32 chalcogenide glasses and films.", "g_per_cm3": 5.34}, "thermal_conductivity": {"method": "Calculated by the harmonic theory of Allen and Feldman, in r²SCAN+rVV10 without spin, by our plane-wave PAW DFT code. That relaxed the cell's atoms again at its volume, to 0.003 eV/Å, and found its force constants by perturbation theory, at 300 eV and Γ. They were interpolated to 4×4×4 wavevectors. The long-ranged forces of the Born charges are left out in this cell, where the filled and empty levels at that k-point, which may be a defect's, lie within 0.5 eV, and the levels there are smeared by 0.05 eV. A mode's diffusivity sums its couplings to the others by the heat flux, and we gave that sum's delta function a Gaussian's standard deviation of 0.35 meV, which is four spacings of the lower half of the modes. The modes have Bose–Einstein statistics, and the structure is frozen at every temperature. Anharmonicity, the long free paths of sound waves, any electrons' heat and a film's interfaces are left out.", "known_error": "It usually reads low, and it failed its check on changes. For about 35 chalcogenide glasses and films at room temperature, it gave a median of about 0.75 of the measured value, and 0.6 to 1.15 for eight in ten. Most bulk selenides read about 0.7, as did Ge₂Sb₂Te₅, the best-measured film, while one laboratory's films and two Te-rich glasses mostly read high. It followed the changes among bulk Ge–Ga–Se glasses, but among like tellurides it did worse than assuming none. Other temperatures are unchecked, and many such glasses soften or crystallise below 600 K.", "at_300_k_w_per_m_k": 0.178, "along_x_y_and_z_at_300_k_w_per_m_k": [0.177, 0.176, 0.181], "by_temperature_w_per_m_k": {"100 K": 0.163, "150 K": 0.172, "200 K": 0.176, "250 K": 0.177, "300 K": 0.178, "400 K": 0.179, "500 K": 0.18, "600 K": 0.18}}, "notes_on_the_results": {"remarks": ["1 of the 6 melts showed Bragg peaks at first, and ended amorphous only when cooled again, faster."]}, "run_times": ["r²SCAN+rVV10 relaxation, perturbation theory and Allen–Feldman sums in our DFT code (100 atoms): 1,029 s on 16 vCPUs (AMD EPYC)."]}